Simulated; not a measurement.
{"formula": "La2TaVN5", "space_group": "P2_1", "property": "relaxed structure and formation energy", "method": {"name": "r²SCAN", "program": "dft", "known_error": "On magnetic metals in our tests, it missed measured formation enthalpies by 0.08 eV per atom and volumes by 2% on average. Its competing phases and elements may have used any of our builds. Put on one zero, their energies agreed within 0.13 meV per atom in nine of ten, but about one magnetic run in fifty ended in another state."}, "notes": ["A learned potential took the relaxation's first steps, and DFT finished it. No distortion of lower symmetry was looked for, except any that an order of spins or orbitals brings, so the crystal may be unstable against one.", "The values with spin–orbit coupling rest on a further run, with no atom moved and the spins started along c. All the others leave it out.", "The hull is built from a list of measured and predicted phases of these elements, in the same method. Most of those were relaxed by a learned potential and then loosely by DFT, which in a few left the potential's cell as it was.", "In our tests the cohesive energies of 22 transition metals missed by 0.4 eV per atom on average, and a compound carries its elements' errors in proportion.", "A label such as La1 counts that element's sites, in the structure's order.", "Our list of phases has no other structure of this formula, so none was compared.", "r²SCAN can give a metal moments that are too large, or that the real one lacks, and can choose the wrong order."], "caution": "Some of these results are doubtful; see the notes after them.", "structure": {"cell": {"a": 8.673, "b": 10.482, "c": 10.981, "beta": 94.35}, "sites": [["La", "2a", 0.0738, 0, 0.3499], ["La", "2a", 0.1065, 0.6298, 0.3343], ["La", "2a", 0.1449, 0.1292, 0.9125], ["La", "2a", 0.1677, 0.4869, 0.9003], ["La", "2a", 0.324, 0.9988, 0.6049], ["La", "2a", 0.3556, 0.6208, 0.5856], ["La", "2a", 0.3916, 0.127, 0.1623], ["La", "2a", 0.4212, 0.494, 0.1431], ["Ta", "2a", 0.001, 0.2932, 0.4198], ["Ta", "2a", 0.2448, 0.2914, 0.6553], ["Ta", "2a", 0.2679, 0.7748, 0.8396], ["Ta", "2a", 0.4824, 0.2889, 0.8921], ["V", "2a", 0.0534, 0.3668, 0.1681], ["V", "2a", 0.1933, 0.8672, 0.0821], ["V", "2a", 0.3246, 0.3616, 0.4053], ["V", "2a", 0.424, 0.8626, 0.346], ["N", "2a", 0.0553, 0.7883, 0.9658], ["N", "2a", 0.0754, 0.3036, 0.757], ["N", "2a", 0.1003, 0.9225, 0.7392], ["N", "2a", 0.1099, 0.1582, 0.5276], ["N", "2a", 0.1219, 0.0141, 0.1251], ["N", "2a", 0.1272, 0.5129, 0.1254], ["N", "2a", 0.1471, 0.6565, 0.7254], ["N", "2a", 0.1507, 0.4227, 0.5097], ["N", "2a", 0.181, 0.8061, 0.4873], ["N", "2a", 0.1828, 0.2817, 0.2817], ["N", "2a", 0.301, 0.7835, 0.2099], ["N", "2a", 0.3233, 0.303, 0.0045], ["N", "2a", 0.3485, 0.9221, 0.991], ["N", "2a", 0.3682, 0.017, 0.3767], ["N", "2a", 0.3691, 0.1555, 0.7831], ["N", "2a", 0.3777, 0.5151, 0.3701], ["N", "2a", 0.3783, 0.6554, 0.9597], ["N", "2a", 0.4036, 0.42, 0.7579], ["N", "2a", 0.4389, 0.802, 0.7386], ["N", "2a", 0.4448, 0.2796, 0.5335]], "relaxed_in": "r²SCAN", "before_relaxation": {"source": "a calculated one from the Alexandria database", "space_group": "Cmc2_1", "cell": {"a": 3.351, "b": 14.256, "c": 10.501}, "sites": [["La", "4a", 0, 0.1152, 0], ["La", "4a", 0, 0.1372, 0.3667], ["Ta", "4a", 0, 0.2094, 0.6572], ["V", "4a", 0, 0.4495, 0.2384], ["N", "4a", 0, 0.0443, 0.6567], ["N", "4a", 0, 0.2926, 0.0284], ["N", "4a", 0, 0.3224, 0.2933], ["N", "4a", 0, 0.3442, 0.6755], ["N", "4a", 0, 0.4975, 0.8895]]}}, "values": {"formation_energy_eV_per_atom": -1.472, "energy_above_hull_meV_per_atom": 49, "cohesive_energy_eV_per_atom": 6.41, "band_gap_eV": 0.0, "states_at_fermi_level_per_eV_per_atom": 0.09, "unenhanced_sommerfeld_coefficient_mJ_per_K2_per_mol_of_atoms": 0.21, "density_g_per_cm3": 7.74, "volume_Å3_per_atom": 13.83, "magnetic_order": "ferrimagnetic", "kind_of_order_is_decided_in_this_method": false, "net_moment_μB_per_formula_unit": 0.0, "formation_energy_with_spin_orbit_eV_per_atom": -1.471, "band_gap_with_spin_orbit_eV": 0.0, "states_at_fermi_level_with_spin_orbit_per_eV_per_atom": 0.09, "dimensions_of_bonding": 3, "is_polar": true, "nearest_neighbours_Å": {"V–N": 1.73, "Ta–N": 1.92, "La–N": 2.49}, "neighbours": {"La1": "9 N (7 at 2.54 to 2.70 and 2 at 3.21 to 3.44 Å), 3 Ta (1 at 3.24, 1 at 3.43 and 1 at 3.52 Å), 4 La at 3.33 to 3.90 Å and 2 V at 3.36 and 3.48 Å", "La2": "8 N at 2.52 to 2.91 Å, 4 V at 3.32 to 3.84 Å, 4 La (2 at 3.35 to 3.37 and 2 at 3.84 to 3.90 Å) and 3 Ta (1 at 3.39, 1 at 3.50 and 1 at 3.78 Å)", "La3": "8 N at 2.51 to 2.89 Å, 2 V at 3.33 Å, 4 La (2 at 3.35, 1 at 3.76 and 1 at 3.83 Å) and 2 Ta at 3.39 and 3.46 Å", "La4 and La8": "7 N at 2.52 to 2.76 Å, 3 Ta at 3.22 to 3.57 Å, 4 La (2 at 3.33 to 3.41 and 2 at 3.76 to 3.86 Å) and 2 V at 3.36 to 3.49 Å [1 more N at 3.27 to 3.31 Å]", "La5": "9 N (7 at 2.56 to 2.68 and 2 at 3.24 to 3.47 Å), 3 Ta (1 at 3.20, 1 at 3.54 and 1 at 3.55 Å), 2 V at 3.35 and 3.38 Å and 6 La (2 at 3.41 and 4 at 3.82 to 4.08 Å) [2 more N at 4.16 to 4.27 Å]", "La6": "8 N at 2.49 to 2.84 Å, 3 Ta (1 at 3.36, 1 at 3.58 and 1 at 3.68 Å), 4 V (2 at 3.36, 1 at 3.73 and 1 at 3.75 Å) and 5 La (2 at 3.37 to 3.40 and 3 at 3.82 to 4.05 Å)", "La7": "8 N at 2.50 to 2.90 Å, 3 V (1 at 3.30, 1 at 3.43 and 1 at 3.71 Å), 3 Ta (1 at 3.34, 1 at 3.56 and 1 at 3.77 Å) and 4 La at 3.35 to 3.86 Å", "Ta1 and Ta4": "6 N at 1.93 to 2.44 Å, 2 V at 2.90 to 2.94 Å, 2 Ta at 3.19 to 3.55 Å and 6 La at 3.23 to 3.78 Å [TaN₆ octahedron, uneven bonds, angles 73 to 102°]", "Ta2": "6 N (1 at 1.92 and 5 at 2.18 to 2.27 Å), 2 V at 2.97 Å, 2 Ta at 3.19 and 3.21 Å and 6 La at 3.20 to 3.68 Å [TaN₆ octahedron, uneven bonds, angles 78 to 102°]", "Ta3": "6 N (3 at 1.94 to 2.01 and 3 at 2.34 to 2.39 Å), 2 V at 2.94 and 2.95 Å, 5 La at 3.22 to 3.55 Å and 2 Ta at 3.52 and 3.55 Å [TaN₆ octahedron, uneven bonds, angles 76 to 103°]", "V1 and V2": "4 N at 1.74 to 1.88 Å, 2 Ta at 2.92 to 2.95 Å, 4 La at 3.30 to 3.49 Å and 2 V at 3.35 to 3.40 Å", "V3": "5 N (4 at 1.73 to 2.06 and 1 at 2.75 Å), 2 Ta at 2.91 and 2.97 Å, 4 La (2 at 3.36, 1 at 3.38 and 1 at 3.45 Å) and 2 V at 3.36 and 3.38 Å [1 more N at 3.19 Å]", "V4": "5 N (4 at 1.73 to 2.04 and 1 at 2.77 Å), 2 Ta at 2.90 and 2.97 Å, 6 La at 3.35 to 3.73 Å and 2 V at 3.36 and 3.40 Å [1 more N at 3.21 Å]", "N1 and N11": "2 V at 1.85 to 1.95 Å (126 to 127° apart), 1 Ta at 2.26 to 2.39 Å and 1 La at 2.77 to 2.82 Å", "N2 and N12": "1 Ta at 1.92 to 1.93 Å and 4 La at 2.54 to 2.66 Å", "N3, N13 and N18": "1 V at 1.83 to 2.04 Å, 2 Ta at 2.09 to 2.34 Å and 3 La at 2.65 to 2.90 Å", "N4 and N15": "2 Ta at 2.03 to 2.24 Å (97° apart) and 3 La at 2.51 to 2.59 Å", "N5, N6, N14 and N16": "1 V at 1.73 to 1.74 Å and 4 La at 2.52 to 2.66 Å", "N7 and N17": "2 Ta (1 at 2.00 to 2.01 and 1 at 2.40 to 2.44 Å) and 3 La at 2.49 to 2.64 Å", "N8": "1 V at 2.06 Å, 2 Ta at 2.08 and 2.22 Å and 3 La (1 at 2.70, 1 at 2.82 and 1 at 2.91 Å)", "N9 and N19": "1 Ta at 1.94 to 1.95 Å, 4 La at 2.54 to 2.68 Å and 1 V at 2.75 to 2.77 Å", "N10 and N20": "2 V at 1.84 to 1.95 Å (125 to 126° apart), 1 Ta at 2.27 Å and 2 La (1 at 2.80 to 2.83 and 1 at 3.21 to 3.24 Å)"}, "lowest_mixture_of_other_formulas": [{"formula": "La3V2N6", "space_group": "I4/mmm", "share_of_atoms": 0.509, "formation_energy_eV_per_atom": -1.533, "structure_is_from": "the Materials Project"}, {"formula": "La3Ta2N6", "space_group": "I4/mmm", "share_of_atoms": 0.306, "formation_energy_eV_per_atom": -1.643, "structure_is_from": "the Materials Project"}, {"formula": "Ta3N5", "space_group": "Cmcm", "share_of_atoms": 0.148, "formation_energy_eV_per_atom": -1.274, "structure_is_from": "the Materials Project"}, {"formula": "VN", "space_group": "P-6m2", "share_of_atoms": 0.037, "formation_energy_eV_per_atom": -1.355, "structure_is_from": "the Materials Project"}], "energy_above_that_mixture_meV_per_atom": 49}, "notes_on_the_results": {"notes": ["The states at the Fermi level are averaged over about 0.1 eV. Its bands overlap so little that this average may be what gives it most of them, so they and the Sommerfeld coefficient are only rough.", "Another order lies about as low in the rougher runs, and the net moment is small, so the kind of order isn't decided.", "The crystal's relaxation began in space group Cmc2_1 with 18 atoms in the primitive cell, and didn't keep that symmetry.", "Through its 7 to 9 N, each La shares faces with 2 to 4 La, 0 to 1 Ta and 0 to 2 V, edges with 2 to 4 La, 2 to 3 Ta and 0 to 4 V, and corners with 4 to 6 La, 2 to 3 Ta and 0 to 3 V. Through its 6 N, each Ta shares a face with 0 to 1 La, edges with 5 to 6 La, 2 Ta and 2 V, and corners with 5 to 6 La and 0 to 1 V. Through its 4 to 5 N, each V shares faces with 0 to 2 La, edges with 2 to 5 La and 2 Ta, and corners with 2 to 6 La, 0 to 1 Ta and 2 V (V–N–V 125 to 127°).", "The formation energy is relative to double hcp La, bcc Ta, bcc V and N₂ molecules.", "Its opposed V moments are equal, as in an antiferromagnet, and it counts as ferrimagnetic only because no symmetry relates their sites.", "Against the structure on which the magnetic orders were first compared, the lowest one's relaxation shifts atoms by up to 0.18 Å.", "Any gap is under 0.05 eV, as the valence and conduction bands touch or nearly do. They are at most 0.02 eV apart.", "With spin–orbit coupling any gap is at most 0.02 eV.", "Its bands, in r²SCAN, touch or overlap only slightly, and that functional can close a real gap."]}, "run_times": {"relaxation_and_ground_state": ["The learned potential PET-OMat, first guess at the structure, which DFT may not use (18 atoms): 16 s on 4 vCPUs (AMD EPYC).", "r²SCAN single point, 2 runs (18 atoms): 32 s (180 k-points, light settings) and 38 s (81 k-points, spin-polarised) on 4 vCPUs (AMD EPYC).", "r²SCAN single point, 14 runs (spin-polarised): from 10 s (18 atoms, 180 k-points, light settings) to 7.2 min (72 atoms, 160 k-points) on 16 vCPUs (AMD EPYC), summing to 21 min.", "r²SCAN relaxation, 3 runs: from 28 s (18 atoms, 180 k-points, 8 steps) to 16 min (72 atoms, 54 k-points, spin-polarised, 13 steps) on 16 vCPUs (AMD EPYC), summing to 18 min.", "r²SCAN single point, 3 runs (36 atoms, 96 k-points, spin-polarised, light settings): 3.4 to 8.5 min each on 16 vCPUs (AMD EPYC), summing to 17 min.", "r²SCAN single point with band energies, 3 runs (72 atoms, 160 k-points, spin-polarised): from 8.8 min (bands at 40 k-points) to 15 min (bands at 98 k-points) on 16 vCPUs (AMD EPYC), summing to 35 min.", "r²SCAN single point with density of states (72 atoms, 24 k-points, 192-point k-mesh for the density of states, spin-polarised): 15 min on 16 vCPUs (AMD EPYC).", "r²SCAN+SOC single point with density of states (72 atoms, 24 k-points, 192-point k-mesh for the density of states): 6.1 h on 16 vCPUs (AMD EPYC).", "r²SCAN+SOC single point with band energies (72 atoms, 24 k-points, bands at 23 k-points): 14 min on 16 vCPUs (Intel Xeon).", "Together these used 130 vCPU-hours."]}}